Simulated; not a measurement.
{"formula": "Ca2(PO4)Cl", "space_group": "Pbcm", "property": "elastic stiffness", "method": {"name": "r²SCAN, from the stresses under strains of about 1% with the atoms relaxed, at 0 K", "program": "dft", "known_error": "In our tests of r²SCAN on semiconductors and insulators without moments, the bulk modulus was typically 6% from the measured one (167 crystals), and the shear modulus 4%, mostly too high (57)."}, "notes": ["The constants are the independent ones, in Voigt's notation, with x along a and y in the plane of a and b.", "The first three moduli are a polycrystal's, as Hill's means of Reuss's and Voigt's bounds, and they give the sound speeds and the Debye temperature. The hydrostatic bulk modulus is a single crystal's, in the limit of zero pressure. The minimum conductivity is Cahill's estimate of what vibrations alone would carry in the same solid fully disordered, at high temperature, and isn't the crystal's.", "An elastically stable crystal can still have unstable vibrations.", "The remaining notes are on the crystal's structure and ground state.", "The gap in r²SCAN is typically 20 to 30% too narrow, by our tests."], "values": {"bulk_modulus_GPa": 72.9, "shear_modulus_GPa": 44.6, "young_modulus_GPa": 111, "poisson_ratio": 0.25, "elastically_stable": true, "elastic_constants_GPa": {"C11": 118, "C12": 51.2, "C13": 23.6, "C22": 168, "C23": 43.4, "C33": 147, "C44": 39.9, "C55": 36.2, "C66": 45.8}, "density_g_per_cm3": 3.01, "hydrostatic_bulk_modulus_GPa": 71.3, "bulk_modulus_bounds_GPa": [71.3, 74.4], "shear_modulus_bounds_GPa": [43.8, 45.4], "universal_anisotropy_index": 0.22, "bulk_over_shear_modulus": 1.63, "young_moduli_along_x_y_z_GPa": [101, 138, 135], "linear_compressibilities_along_x_y_z_per_TPa": [6.31, 2.75, 4.97], "longitudinal_sound_speed_km_per_s": 6.63, "transverse_sound_speed_km_per_s": 3.85, "mean_sound_speed_km_per_s": 4.27, "debye_temperature_K": 521, "minimum_lattice_thermal_conductivity_W_per_m_K": 1.3}, "structure": {"cell": {"a": 6.169, "b": 6.984, "c": 10.798}, "sites": [["Ca", "4c", 0.1323, 0.25, 0], ["Ca", "4d", 0.37, 0.5286, 0.25], ["P", "4c", 0.6358, 0.25, 0], ["O", "8e", 0.217, 0.576, 0.0231], ["O", "8e", 0.4878, 0.2284, 0.6151], ["Cl", "4d", 0.0124, 0.2878, 0.25]], "relaxed_in": "r²SCAN", "starting_structure": "a measured one from the Crystallography Open Database"}, "ground_state": {"method": "r²SCAN", "program": "dft", "energy_above_hull_meV_per_atom": 0, "magnetic_order": "none"}, "run_times": {"this_property": ["r²SCAN relaxation in a fixed cell for the elastic constants, 7 runs (32 atoms, 48 k-points): from 16 s (2 steps) to 31 s (6 steps) on 16 vCPUs (AMD EPYC), summing to 2.9 min."]}}